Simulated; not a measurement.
{"formula": "VCr6Mn2", "space_group": "C2/m", "property": "magnetocrystalline anisotropy and orbital moments", "method": {"name": "r²SCAN with spin–orbit coupling, in the projected form, by second variation, summed by tetrahedra, without the spins' canting", "program": "dft", "known_error": "On 20 ferromagnetic metals in our tests, given their measured structures and orders, it had the measured easy direction for 16 and the anisotropy constant within a factor of two for 10, but another order can reverse its sign. r²SCAN has no unique form for spins that can tilt. On 60 random magnets with small cells, in the DFT code but with smearing, older PAW data and coarser k-meshes, the spin–orbit part in its multicollinear form, which we trust less, differed from the projected form's by a median of 21%, and had the other sign for 6."}, "notes": ["The anisotropy is for 0 K, and includes the dipolar energy. We haven't tested the orbital moments against measurements.", "The remaining notes are on the crystal's structure and ground state.", "r²SCAN puts the magnetic metals Cr, Fe and Co too low in energy beside many of their compounds, so one that has been made can seem unstable, most of all where that element is among its competing phases.", "r²SCAN can give a metal moments that are too large, or that the real one lacks, and can choose the wrong order.", "r²SCAN's large moments on Cr made several metals' volumes over 5% too large in our tests."], "structure": {"cell": {"a": 9.403, "b": 2.958, "c": 9.23, "beta": 112.69}, "sites": [["V", "2a", 0, 0, 0], ["Cr", "4i", 0.0027, 0, 0.6788], ["Cr", "4i", 0.3357, 0, 0.4574], ["Cr", "4i", 0.3352, 0, 0.1024], ["Mn", "4i", 0.3326, 0, 0.7699]], "relaxed_in": "r²SCAN", "starting_structure": "a calculated one from the Alexandria database"}, "values": {"anisotropy_constant_MJ_per_m3": 0.55, "anisotropy_energy_meV_per_magnetic_atom": 0.051, "easy_axis": "[1 0 −0.39]", "hard_axis": "[0.66 0 1]", "direction_is_clear_of_the_k_point_error": true, "orbital_moments_μB": {"spins along [1 0 −0.39]": {"Cr1": -0.012, "Cr2": -0.014, "Cr3": -0.013, "Mn": 0.006}, "spins along b": {"Cr1": -0.014, "Cr2": -0.013, "Cr3": -0.013, "Mn": 0.007}}}, "ground_state": {"method": "r²SCAN", "program": "dft", "energy_above_hull_meV_per_atom": 273, "magnetic_order": "antiferromagnetic"}, "notes_on_the_results": {"notes": ["In the calculated order, spins are opposed in all of the Cr3–Cr3 pairs at 2.45 Å and in all of the Cr1–Cr3 pairs at 2.49 Å. An element's sites are numbered as they come in the structure. The real crystal's pattern can be another.", "Spin–orbit coupling is added to the collinear state by second variation. In r²SCAN the spin moments within atomic spheres are Cr1 ±2.53, Cr2 ±2.58, Cr3 ±2.19, Mn ±3.06 μB. The magnetic atoms are taken to be those of Cr1, Cr2, Cr3 and Mn.", "The easiest direction is [1 0 −0.39]. Spins along b cost 0.051 meV per magnetic atom more, and along [0.66 0 1], the hardest, 0.141. The barrier between the first two is K = 0.55 MJ/m³, to within about 0.02 from the k-points and how they are summed.", "In meV per magnetic atom, the energy along b less that along [1 0 −0.39] is made of +0.049 from spin–orbit coupling in second variation with smearing, +0.000 from removing the smearing and +0.003 from the dipolar fields between the atoms (without a sample's shape). Half the change in each element's spin–orbit energy is V −0.002, Cr +0.044, Mn +0.007. That splits what two elements cause together equally between them, and would add up to the first part if second order were exact.", "Orbital moments are means over a site's atoms, projected on orthogonalised (Löwdin) atomic orbitals, in second variation, and positive where parallel to the atom's spin.", "The dipolar part is summed over the spin density of the run without spin–orbit coupling. It leaves out each atom's field on itself, taking an atom to be all the points that lie nearest to it. With touching spheres as the atoms, it would be +0.005 meV per magnetic atom, in place of +0.003.", "In its projected form, r²SCAN sees the spin density only along the direction that is being tested, so a tilt of the spins away from that direction has no exchange field. Symmetry lets the spins cant when they lie along some of these directions. The projected form leaves out the energy of that canting, which can exceed the whole anisotropy, and reverse its sign.", "The finest k-mesh has 2,560 points. The directions' energies are summed on it by tetrahedra, which have no smearing but converge more slowly with the k-mesh. The density, the spin and orbital moments and the elements' shares have a Gaussian smearing of 0.1 eV. The PAW data and the cutoff, of 528 eV, are the defaults of the DFT code."]}, "run_times": {"this_property": ["r²SCAN single point (9 atoms, 320 k-points, spin-polarised): 87 s on 4 vCPUs (Intel Xeon).", "NumPy and SciPy, dipolar sum over the spin density: 8 s on 4 vCPUs (Intel Xeon).", "r²SCAN single point with force-theorem magnetic anisotropy, continued from the converged state (9 atoms, 320 k-points, 2,560-point k-mesh for the non-self-consistent bands, spin-polarised): 19 min on 4 vCPUs (Intel Xeon).", "Together these used 83 vCPU-minutes."]}}